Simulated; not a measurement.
{"formula": "BeO", "space_group": "P4_2/mnm", "property": "point defect", "of": {"defect": "interstitial Li"}, "method": {"name": "HSE06 supercell at one k-point, with the atoms held where r²SCAN left them after a search in PBEsol, and corrected for its size", "program": "VASP 6.6.1, with our DFT code for the band gap and the permittivities, and pydefect 0.10.1 for the correction", "known_error": "This sort of defect wasn't checked systematically, but donors' levels deeper than 0.1 eV were 0.3 eV from measured ones on average, and anion vacancies' 0.5 eV."}, "notes": ["Charges from +1 to −1 were calculated, in a supercell of 128 atoms whose images lie 10.7 Å apart. There, at one mean-value k-point, away from Γ, VASP relaxed seven defect structures with PBEsol, and then, with r²SCAN, the best at each charge that the defect held. A relaxation stops, often at its first step in the second functional, once it is predicted to gain under 4 meV more in the first or 8 meV in the second, and that gain is counted. One that runs out of steps may have up to 50 meV left. The size correction (after Kumagai and Oba) uses a static permittivity of 5.7 to 7.3 by axis.", "Only the nearest neighbours are listed, so longer bonds may be left out.", "The remaining notes are on the crystal's structure and ground state.", "A real form can lie above another if it is made at high pressure or temperature. DFT can also misrank two forms, as r²SCAN puts rutile above anatase, and hcp Co above bcc.", "The gap in r²SCAN is typically 20 to 30% too narrow, by our tests."], "caution": "Some of these results are doubtful; see the notes after them.", "structure": {"cell": {"a": 4.604, "c": 2.683}, "sites": [["Be", "4f", 0.1733, 0.1733, 0], ["O", "4g", 0.1889, 0.8111, 0]], "relaxed_in": "r²SCAN", "starting_structure": "a calculated one from the Materials Project"}, "values": {"host_band_gap_eV": 9.14, "stable_charges": [1, 0], "transition_levels": [{"charges": "+1/0", "above_valence_band_eV": 7.72, "below_conduction_band_eV": 1.42}]}, "ground_state": {"method": "r²SCAN", "program": "our DFT code", "energy_above_hull_meV_per_atom": 15, "magnetic_order": "none"}, "notes_on_the_results": {"notes": ["VASP then ran HSE06 on two of the defect's structures and on the perfect cell, with the atoms held. Those are the states that were stable in r²SCAN or might become so, and the hybrid hasn't tested any other charge. The valence-band top is the perfect cell's highest level, moved by r²SCAN's step from its k-point to the true top, and the gap of 9.1 eV is HSE06's by our DFT code.", "As the Fermi level rises through the gap, the defect's charge goes from +1 to 0. (+1/0) lies 7.72 eV above the valence-band top and 1.42 eV below the conduction-band bottom. No negative state was found to be stable in the gap.", "Counting from the valence-band top, the study from r²SCAN's energies, in the same gap, has (+1/0) at 7.77 eV.", "At a charge of +1, it has 4 O at 1.76 to 1.99 Å and 2 Be at 2.09 Å, and one Be atom has moved 0.8 Å away from it. At a charge of 0, with one unpaired electron and 44% of the atoms' spin on one Be, it has 4 O at 1.77 to 1.91 Å and 1 Be at 2.12 Å, and one Be atom has moved 0.9 Å away from it.", "HSE06 often makes so wide a gap too narrow, by a few tenths of an eV or, in the widest, by over 2 eV, so levels may lie further from one edge or both than is given, and one just inside the true gap may be missed.", "The remaining notes are on the crystal's structure and ground state.", "The crystal lies 15 meV per atom above another structure of this formula, a measured one (COD 9008861) in space group P6_3mc."]}, "run_times": {"this_property": ["Our DFT code, r²SCAN single point (8 atoms, 160 k-points): 4 s on 4 vCPUs (AMD EPYC).", "Our DFT code, HSE06 single point with band energies (8 atoms, 108 k-points, bands at 1 k-point): 7 s on 16 vCPUs (AMD EPYC).", "Our DFT code, r²SCAN single point with band energies (8 atoms, 539 k-points, bands at 4 k-points): 5 s on 4 vCPUs (AMD EPYC).", "Our DFT code, r²SCAN DFPT Γ-point phonons, permittivity and Born charges with their ground state (8 atoms, 160 k-points, further k-points of its own for the field's response): 12 s on 4 vCPUs (AMD EPYC).", "pydefect, finite-size charge corrections, 7 runs: 2 to 3 s each on 4 vCPUs, summing to 16 s.", "Its runs, timed or not, include those on the perfect crystal, and the semilocal search for the defect's structures."]}}